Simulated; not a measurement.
{"formula": "PdAu6Zn8", "space_group": "R-3", "property": "optical response and colour of a metal", "method": {"name": "r²SCAN", "program": "dft", "known_error": "In our tests on 21 metals, its reflectance near 633 nm missed the measured one by 4 percentage points in the median, but by 19 to 28 in copper, TiN and AuAl₂, and in an earlier test by 38 in VN."}, "notes": ["The spectrum is that of independent particles, without local fields or spin–orbit coupling. The free electrons' damping isn't calculated, but taken as 0.1 eV. The transitions between bands are smeared by 0.1 eV, and their lifetimes, which would smooth peaks and dips, are left out.", "A reflectance is a flat surface's at normal incidence, and the colour is that of its mirror reflection in daylight. They and ε are means over polarisations. The film is free-standing and has that mean ε, and the sunlight is AM1.5G. The sphere is far smaller than the wavelength, and a value for a range is a mean over photon energy.", "r²SCAN puts the filled d bands of Au too high, so any transitions from them begin too low, in a true metal by some tenths of an eV.", "The lowest plasmon is taken as the first energy at which ε₁ rises through zero with an ε₂ under 2, or under 5 if that zero is sharp. The strongest peak of energy loss can lie far higher. Over 8 eV ε₁ often grazes zero, so the plasmon can be many eV wide, and another zero could have counted. Its energy hasn't been tested against measurement."], "structure": {"cell": {"a": 7.528, "c": 15.889}, "sites": [["Pd", "3a", 0, 0, 0], ["Au", "18f", 0.0011, 0.3511, 0.9401], ["Zn", "6c", 0, 0, 0.3356], ["Zn", "18f", 0.0009, 0.3068, 0.1132]], "relaxed_in": "r²SCAN", "starting_structure": "a calculated one from the Alexandria database"}, "values": {"unscreened_plasma_energy_of_free_electrons_eV": 5.7, "least_unscreened_plasma_energy_over_polarisations_eV": 5.4, "polarisation_of_plasmon_and_onset": "along c", "lowest_plasmon_eV": 10.36, "interband_onset_eV": null, "reflectance_percent": {"450 nm": 65, "550 nm": 73, "633 nm": 78, "650 nm": 78}, "permittivity_at_633_nm": {"ε1": -18, "ε2": 13}, "interband_ε2": {"0.5 eV": 141, "0.75 eV": 61, "1 eV": 34, "1.25 eV": 25, "1.5 eV": 21, "2 eV": 12, "3 eV": 7.0, "5 eV": 4.9}, "plasmonic_quality_−ε1/ε2_at_633_nm": 1.4, "colour_CIELAB": {"L*": 89, "a*": 1, "b*": 7, "C*": 7}, "sunlight_absorbed_by_an_opaque_piece_percent": 22, "daylight_through_a_10_nm_film_percent": 31, "width_of_hyperbolic_range_eV": 0.0, "absorption_of_a_small_sphere_in_water_um2_per_um3": {"400 to 700 nm": 21, "700 to 1350 nm": 2.6}, "mean_interband_ε2_from_800_to_2500_nm": 47}, "ground_state": {"method": "r²SCAN", "program": "dft", "energy_above_hull_meV_per_atom": 79, "magnetic_order": "none"}, "notes_on_the_results": {"notes": ["The free electrons' plasma energy is 5.70 eV (5.4 across c and 6.3 along c). The plasmon is given for light polarised along c, where the crystal conducts best. That polarisation's ε₁ first rises through zero at 7.54 eV, but with an ε₂ of 2.3 that is too damped to count as a plasmon. With such a loss a zero counts only if its width is under a fifth of its energy, and this one's width is 4.13 eV. The lowest zero that is sharp, or has little loss, is the plasmon at 10.36 eV.", "For light polarised along c, the ε₂ of the transitions between bands is already over 1 at 0.3 eV, the lowest energy that is looked at, so no onset is given. A clear window, in which it stays under 1 just above the plasmon, is looked for only where the plasmon lies under 5 eV.", "At 633 nm, depending on the polarisation, it reflects 77% across c and 80% along c, a contrast of 4 points by the unrounded values.", "The absorption of a small sphere of it in water has no strong, clear peak between 0.5 and 5 eV, but rises to 104 μm² per μm³ by 5 eV. The sphere's plasmon needs ε₁ near −3.5 and a small ε₂.", "From 7.54 eV to 8 eV, the highest that is looked at, ε₁ is negative for one polarisation and positive for another. But to count as hyperbolic it has to be larger in size than ε₂ in both, and no such range is 0.05 eV wide. Within that stretch it comes nearest at 7.68 eV, where ε is −0.14 + 2.4i across c and 0.14 + 2.4i along c."]}, "run_times": {"this_property": ["r²SCAN single point with independent-particle optics (15 atoms, 324 k-points, 198 bands, k·p interpolation between the k-points): 1.9 min on 16 vCPUs (Intel Xeon)."]}}